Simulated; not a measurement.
{"formula": "RbKPtSe2", "space_group": "Imm2", "property": "orbital make-up of the electronic states", "method": {"name": "r²SCAN+rVV10, with Löwdin's projections of the states", "program": "our DFT code", "known_error": "In our tests on 61 crystals, our DFT code and VASP agreed within 0.05 eV on a centre and 1 point on a share nine times in ten, but another choice of orbitals often changes a share by 10 to 60% of itself, and typically moves a centre by 0.1 eV, or by 0.3 for an early metal's d and 0.7 for a metal's p."}, "notes": ["Our DFT code projects the states on free atoms' orbitals, made orthogonal by Löwdin's method, and our own script averages over energy, so counts and shares are approximate.", "A shell's centre is the mean energy of the middle 80% of its filled states, over all its element's atoms, and its marks are the means around their 10% and 90% points. Its count includes its share of the bonds, so a formally empty shell has one too.", "Energies are from the valence-band top, and states are counted down to −12 eV, or −17 for Rb 4p, K 3p and Se 4p. A shell may have gaps between its marks, so its centre is a mean and needn't be a level. Weight in a distant band can pull a mark far out, and the centre too.", "The shares of the highest filled and the lowest empty state are means over any states that are degenerate with them. Those within 0.3 eV can differ, since a flatter band nearby can outweigh that state.", "The rest of the states lies in shells that aren't named, such as most elements' outer s, or in no orbital, as between the atoms. Most metals' empty p shells aren't projected on, so their neighbours' counts and shares take in part of that weight.", "These states are calculated without spin–orbit coupling, which would split Pt 5d, Rb 4p and Se 4p.", "The remaining notes are on the crystal's structure and ground state.", "The gap in r²SCAN+rVV10 is typically 20 to 30% too narrow, by our tests."], "structure": {"cell": {"a": 3.765, "b": 7.461, "c": 9.84}, "sites": [["Rb", "2a", 0, 0, 0], ["K", "2a", 0, 0, 0.3963], ["Pt", "2b", 0, 0.5, 0.1952], ["Se", "4d", 0, 0.2182, 0.6956]], "relaxed_in": "r²SCAN+rVV10", "starting_structure": "a calculated one from the Open Quantum Materials Database"}, "values": {"filled_shells": {"Rb 4p": {"electrons_per_atom": 6.0, "centre_eV": -11.25, "lower_mark_eV": -11.6, "upper_mark_eV": -11.1}, "K 3p": {"electrons_per_atom": 6.0, "centre_eV": -14.31, "lower_mark_eV": -14.5, "upper_mark_eV": -14.1}, "Pt 5d": {"electrons_per_atom": 8.8, "centre_eV": -2.52, "lower_mark_eV": -4.7, "upper_mark_eV": -0.7}, "Se 4p": {"electrons_per_atom": 4.8, "centre_eV": -2.64, "lower_mark_eV": -5.0, "upper_mark_eV": -0.6}}, "shares_within_0.3_eV_of_the_valence_band_top_percent": {"Se 4p": 53, "Pt 5d": 42, "the rest": 5}, "shares_within_0.3_eV_of_the_conduction_band_bottom_percent": {"Se 4p": 41, "Pt 5d": 36, "the rest": 23}, "shares_of_the_highest_filled_state_percent": {"Se 4p": 55, "Pt 5d": 43, "the rest": 3}, "shares_of_the_lowest_empty_state_percent": {"Se 4p": 37, "Pt 5d": 37, "the rest": 26}}, "ground_state": {"method": "r²SCAN+rVV10", "program": "our DFT code", "energy_above_hull_meV_per_atom": 6, "magnetic_order": "none"}, "notes_on_the_results": {"notes": ["The highest energy at which Rb 4p holds most of the states is −11.00 eV, and the next band begins 5.20 eV above that. The highest energy at which K 3p holds most of the states is −14.15 eV, and the next band begins 0.35 eV above that."]}, "run_times": {"this_property": ["Our DFT code, r²SCAN+rVV10 single point with density of states (5 atoms, 8×8×8 k-mesh, 17×17×17 k-mesh for the density of states): 61 s on 16 vCPUs (Intel Xeon)."]}}